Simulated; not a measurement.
{"formula": "SrCoTeO5", "space_group": "C2/c", "property": "infrared spectrum", "method": {"name": "r²SCAN+U (U = 2.3 eV on Co), from the harmonic vibrations at Γ and the Born charges, with those charges from Berry phases, and with the electronic permittivity in HSE06", "program": "dft", "known_error": "In our tests of r²SCAN on 200 measured infrared and Raman lines of 41 crystals, half of the frequencies were within 1.6% and nine in ten within 7%, soft ones worst, but no intensity was compared with a measurement; none of those tests was on a magnet."}, "notes": ["In our tests HSE06's electronic permittivity was 5% below the measured one in MnO, and 7 to 25% below PBEsol+U's in four oxides.", "By symmetry, the optical modes are 9Ag + 12Bg, seen in Raman spectra alone; and 11Au + 13Bu, seen in infrared spectra alone.", "Only a few kinds of bond are examined in naming a mode's motion, so it may also stretch others.", "The lines are at their harmonic, transverse frequencies. Stability away from Γ wasn't calculated. Intensities are areas, averaged over directions and for a mole of the formula as it's written. A relative one has the largest as 100, and is null where symmetry forbids the line. Brackets give the direction of the field that is absorbed. Only the main shares of the kinetic energy are given.", "The values leave out spin–orbit coupling.", "The remaining notes are on the crystal's structure and ground state.", "In our tests on oxides, the gap in r²SCAN with a U missed measured ones by 0.5 eV on average, and was about as often too wide as too narrow.", "r²SCAN+U can choose the wrong magnetic order, or give one to a crystal that really has none."], "caution": "Some of these results are doubtful; see the notes after them.", "values": {"infrared_active_lines": 24, "strongest_line_cm-1": 278, "its_intensity_km_per_mol": 864, "total_intensity_km_per_mol": 5293, "highest_polar_longitudinal_frequency_cm-1": 780, "lines": [{"frequency_cm-1": 45, "symmetry": "Bg", "relative_intensity": null, "raman_active": true, "kinetic_energy": "Sr 63%, O 36%"}, {"frequency_cm-1": 66, "symmetry": "Bu (⊥ b)", "relative_intensity": 7, "raman_active": false, "kinetic_energy": "Sr 67%, Te 21%"}, {"frequency_cm-1": 69, "symmetry": "Bg", "relative_intensity": null, "raman_active": true, "kinetic_energy": "O 47%, Co 28%, Sr 25%"}, {"frequency_cm-1": 121, "symmetry": "Ag", "relative_intensity": null, "raman_active": true, "kinetic_energy": "Sr 59%, O 25%, Co 16%"}, {"frequency_cm-1": 129, "symmetry": "Bu (⊥ b)", "relative_intensity": 0, "raman_active": false, "kinetic_energy": "Co 30%, Te 27%, Sr 27%"}, {"frequency_cm-1": 145, "symmetry": "Au (∥ b)", "relative_intensity": 0, "raman_active": false, "kinetic_energy": "Te 41%, Sr 28%, Co 15%"}, {"frequency_cm-1": 147, "symmetry": "Bg", "relative_intensity": null, "raman_active": true, "kinetic_energy": "Sr 47%, Co 40%"}, {"frequency_cm-1": 165, "symmetry": "Bu (⊥ b)", "relative_intensity": 0, "raman_active": false, "kinetic_energy": "Co 39%, Te 32%, Sr 17%"}, {"frequency_cm-1": 184, "symmetry": "Bg", "relative_intensity": null, "raman_active": true, "kinetic_energy": "Sr 50%, Co 34%, O 16%"}, {"frequency_cm-1": 189, "symmetry": "Ag", "relative_intensity": null, "raman_active": true, "kinetic_energy": "Co 55%, O 26%, Sr 19%"}, {"frequency_cm-1": 192, "symmetry": "Bu (⊥ b)", "relative_intensity": 11, "raman_active": false, "kinetic_energy": "O 38%, Co 37%, Te 19%"}, {"frequency_cm-1": 199, "symmetry": "Au (∥ b)", "relative_intensity": 4, "raman_active": false, "kinetic_energy": "Sr 39%, Te 29%, O 28%"}, {"frequency_cm-1": 207, "symmetry": "Bu (⊥ b)", "relative_intensity": 12, "raman_active": false, "kinetic_energy": "O 32%, Sr 26%, Co 25%"}, {"frequency_cm-1": 212, "symmetry": "Bg", "relative_intensity": null, "raman_active": true, "kinetic_energy": "O 67%, Co 24%"}, {"frequency_cm-1": 216, "symmetry": "Au (∥ b)", "relative_intensity": 17, "raman_active": false, "kinetic_energy": "O 55%, Co 24%, Te 16%"}, {"frequency_cm-1": 226, "symmetry": "Ag", "relative_intensity": null, "raman_active": true, "kinetic_energy": "O 78%, Sr 21%"}, {"frequency_cm-1": 246, "symmetry": "Bg", "relative_intensity": null, "raman_active": true, "kinetic_energy": "Co 51%, O 44%"}, {"frequency_cm-1": 247, "symmetry": "Au (∥ b)", "relative_intensity": 5, "raman_active": false, "kinetic_energy": "Te 57%, O 31%"}, {"frequency_cm-1": 278, "symmetry": "Bu (⊥ b)", "relative_intensity": 100, "raman_active": false, "kinetic_energy": "O 76%, Te 19%"}, {"frequency_cm-1": 285, "symmetry": "Bu (⊥ b)", "relative_intensity": 0, "raman_active": false, "kinetic_energy": "O 86%"}, {"frequency_cm-1": 308, "symmetry": "Ag", "relative_intensity": null, "raman_active": true, "kinetic_energy": "O 100%"}, {"frequency_cm-1": 327, "symmetry": "Au (∥ b)", "relative_intensity": 6, "raman_active": false, "kinetic_energy": "O 57%, Te 30%"}, {"frequency_cm-1": 349, "symmetry": "Bu (⊥ b)", "relative_intensity": 20, "raman_active": false, "kinetic_energy": "O 57%, Te 34%"}, {"frequency_cm-1": 366, "symmetry": "Bg", "relative_intensity": null, "raman_active": true, "kinetic_energy": "O 92%"}, {"frequency_cm-1": 367, "symmetry": "Ag", "relative_intensity": null, "raman_active": true, "kinetic_energy": "O 74%, Co 25%"}, {"frequency_cm-1": 388, "symmetry": "Bu (⊥ b)", "relative_intensity": 0, "raman_active": false, "kinetic_energy": "O 84%"}, {"frequency_cm-1": 392, "symmetry": "Au (∥ b)", "relative_intensity": 31, "raman_active": false, "kinetic_energy": "O 81%"}, {"frequency_cm-1": 400, "symmetry": "Bg", "relative_intensity": null, "raman_active": true, "kinetic_energy": "O 96%"}, {"frequency_cm-1": 424, "symmetry": "Au (∥ b)", "relative_intensity": 0, "raman_active": false, "kinetic_energy": "O 73%, Te 17%"}, {"frequency_cm-1": 448, "symmetry": "Bu (⊥ b)", "relative_intensity": 84, "raman_active": false, "kinetic_energy": "O 66%, Te 21%"}, {"frequency_cm-1": 450, "symmetry": "Ag", "relative_intensity": null, "raman_active": true, "kinetic_energy": "O 99%"}, {"frequency_cm-1": 458, "symmetry": "Au (∥ b)", "relative_intensity": 17, "raman_active": false, "kinetic_energy": "O 90%"}, {"frequency_cm-1": 474, "symmetry": "Au (∥ b)", "relative_intensity": 34, "raman_active": false, "kinetic_energy": "O 64%, Te 36%"}, {"frequency_cm-1": 484, "symmetry": "Bg", "relative_intensity": null, "raman_active": true, "kinetic_energy": "O 93%"}, {"frequency_cm-1": 509, "symmetry": "Ag", "relative_intensity": null, "raman_active": true, "kinetic_energy": "O 100%"}, {"frequency_cm-1": 605, "symmetry": "Bg", "relative_intensity": null, "raman_active": true, "kinetic_energy": "O 99%", "motion": "stretches Te–O and Co–O"}, {"frequency_cm-1": 612, "symmetry": "Ag", "relative_intensity": null, "raman_active": true, "kinetic_energy": "O 98%", "motion": "stretches Te–O and Co–O"}, {"frequency_cm-1": 623, "symmetry": "Bg", "relative_intensity": null, "raman_active": true, "kinetic_energy": "O 99%", "motion": "stretches Te–O"}, {"frequency_cm-1": 628, "symmetry": "Bu (⊥ b)", "relative_intensity": 53, "raman_active": false, "kinetic_energy": "O 90%", "motion": "stretches Te–O"}, {"frequency_cm-1": 643, "symmetry": "Au (∥ b)", "relative_intensity": 80, "raman_active": false, "kinetic_energy": "O 90%", "motion": "stretches Te–O"}, {"frequency_cm-1": 654, "symmetry": "Bu (⊥ b)", "relative_intensity": 99, "raman_active": false, "kinetic_energy": "O 92%", "motion": "stretches Te–O"}, {"frequency_cm-1": 719, "symmetry": "Bu (⊥ b)", "relative_intensity": 29, "raman_active": false, "kinetic_energy": "O 96%", "motion": "stretches Te–O"}, {"frequency_cm-1": 724, "symmetry": "Ag", "relative_intensity": null, "raman_active": true, "kinetic_energy": "O 100%", "motion": "stretches Te–O and Co–O"}, {"frequency_cm-1": 727, "symmetry": "Au (∥ b)", "relative_intensity": 2, "raman_active": false, "kinetic_energy": "O 93%", "motion": "stretches Te–O and Co–O"}, {"frequency_cm-1": 784, "symmetry": "Bg", "relative_intensity": null, "raman_active": true, "kinetic_energy": "O 99%", "motion": "stretches Te–O"}]}, "structure": {"cell": {"a": 6.758, "b": 9.449, "c": 7.413, "beta": 112.81}, "sites": [["Sr", "4e", 0, 0.3336, 0.25], ["Co", "4e", 0, 0.6893, 0.25], ["Te", "4a", 0, 0, 0], ["O", "4e", 0, 0.0661, 0.25], ["O", "8f", 0.0944, 0.1889, 0.5863], ["O", "8f", 0.2056, 0.4471, 0.9244]], "relaxed_in": "r²SCAN+U (U = 2.3 eV on Co)", "starting_structure": "a calculated one from the Alexandria database"}, "ground_state": {"method": "r²SCAN+U", "program": "dft", "energy_above_hull_meV_per_atom": 2, "magnetic_order": "antiferromagnetic"}, "notes_on_the_results": {"notes": ["The second strongest line, at 654 cm⁻¹, is 99% as strong as the strongest, so a small error could make them change places.", "The Born charges, as means over directions and each element's atoms, are 2.56 for Sr, 2.18 for Co, 5.34 for Te and −2.02 for O. A line's dipole needn't follow from the mean Born charges, since their principal values run from −3.71 to −1.23 for O."]}, "run_times": {"this_property": ["r²SCAN+U finite-difference Γ-point phonons with their ground state (32 atoms, 40 k-points, spin-polarised): 15 min on 16 vCPUs (AMD EPYC).", "r²SCAN+U single point with Berry-phase polarisation, 25 runs (32 atoms, 60 k-points, spin-polarised): 16 to 81 s each on 16 vCPUs (AMD EPYC), summing to 25 min.", "HSE06 single point (32 atoms, 12 k-points, spin-polarised): 8.1 min on 16 vCPUs (AMD EPYC).", "HSE06 DFPT permittivity and Born charges with their ground state (32 atoms, 12 k-points, further k-points of its own for the field's response, spin-polarised): 8.5 min on 32 vCPUs (AMD EPYC).", "Together these used 17 vCPU-hours."]}}